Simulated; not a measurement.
{"material": "amorphous SiO₂/largely crystalline HfO₂ with an oxide layer of Th", "family": "dipole layers between amorphous silica and largely crystalline hafnia", "design": {"dopant": "Th", "codopant": null, "share": 50}, "added_cations_1e14_per_cm2": {"Th": 7.26}, "method": "Learned potentials made this structure. NEP89 quenched the two films, and PET-MAD relaxed them, and then, with every mass set to 25 u, melted the middle of the stack at 5000 K, held it at 3200 K for 4.5 ps, cooled it to 1400 K in 9 ps and then to 100 K, and relaxed it. r²SCAN at 500 eV (PAW, Γ point, dipole correction) then relaxed it for up to 12 steps, towards 0.12 eV/Å. Atoms tagged 0 stayed where the potentials put them, and those tagged 2 moved as one body. The undoped stacks' and crystalline oxides' values were calculated beforehand in the DFT code, with the same PAW files. A threshold shift is the vacuum step of a blank, which is the same stack with a layer of HfO₂, less this stack's.", "check_against_measurements": "This method missed its check: for six elements, differences between mean shifts were 0.32 V off, where 0.25 was allowed and predicting no change gives 0.44. That supports a large change's direction, and not its size. The other quantities are unchecked. No measured shift was compared for Th.", "limits": "There is no silicon channel, gate metal or fixed charge, and the layer was put at the interface by hand. The potentials have no explicit long-range electrostatics. PET-MAD's energies favour large dipoles more than r²SCAN's do, so it probably exaggerates differences between layers. The slab's free faces can set its gap. The melt's height is fixed by an assumed volume for each oxide, which the added thickness mostly repeats.", "note": "This is one small glass. Its step scatters from glass to glass by 0.6 to 1.2 V, depending on the layer, so only the mean of many is a prediction. A state's shares are as the DFT code divides it among the atoms, and another division would give other shares.", "zero_of_the_shifts": "The blank only adds HfO₂ to HfO₂, which should shift nothing, yet its vacuum step lies 0.26 ± 0.05 V from that of the stack with no layer, for an unknown cause. So the zero of these shifts is unsure by about that much, and those from the blank were mostly more negative than the measured ones.", "threshold_shift_of_all_cells_V": {"mean": -0.469, "standard_error": 0.066, "cells": 127, "mean_from_the_stack_with_no_layer": -0.197}, "r2SCAN": {"vacuum_step_hafnia_less_silica_eV": -1.247, "slab_gap_eV": 4.273, "highest_filled_state_shares": {"Si": 0.03, "O": 0.92, "Hf": 0.0, "Th": 0.05}, "lowest_empty_state_shares": {"Si": 0.0, "O": 0.4, "Hf": 0.6, "Th": 0.0}, "threshold_shift_V": 0.626, "largest_force_left_eV_per_angstrom": 0.102, "dopants": {"Th": {"effective_coordination_number": 5.56, "oxygen_bond_angstrom": 2.315, "share_of_its_oxygens_on_Si": 0.55, "share_of_its_oxygens_on_Hf": 0.42}}, "Si_O_Si_bridges": 40, "oxygens_on_one_Si": 17, "O_O_bonds": 0}, "structure_from_the_learned_potentials": {"cell_angstrom": [10.5, 10.5, 30.0], "elements": "Si O O Si Si O O O O Si O O O Si O Si O Si O O O O Si O Si Si Si Si O O Si O O O Si Si Si Si O O O O Si O O O Si O O O O O O O O Si O O O O O O O O O Si O Si O Si O Si O O O Hf O O Hf O Hf Hf Hf O O Hf Hf O Hf O O O Hf O Hf O O O O O Hf Hf O O Hf O Hf O O O O O O Hf Hf O O Hf O O O O O Hf O Hf O O O Hf O Hf O O O Hf Hf O O Hf O O O O O Th Th O O O O Th O O Th O O O Th O O Th Th O O O Th O", "tags": "011110101110101011011100011100110011010010000101001111111101111000100001212211212121211222211211112122212211112111122122121122222212211212112121111111111111111111111111", "positions_angstrom": [[6.169, 8.598, 8.549], [10.41, 9.291, 12.344], [9.176, 0.851, 10.186], [2.68, 0.304, 13.395], [3.76, 4.846, 12.374], [3.147, 6.063, 6.79], [9.869, 3.303, 9.559], [7.966, 6.501, 6.047], [6.294, 5.795, 10.777], [7.707, 6.013, 11.512], [4.894, 5.316, 13.478], [3.481, 0.656, 8.21], [5.831, 7.208, 15.079], [1.668, 5.991, 7.48], [5.29, 7.647, 12.374], [1.436, 3.488, 6.181], [1.392, 1.1, 13.968], [9.015, 0.264, 15.115], [7.749, 8.847, 8.741], [8.821, 0.973, 13.69], [4.959, 1.283, 10.246], [5.26, 8.034, 9.8], [9.06, 3.06, 6.527], [9.16, 4.525, 7.171], [2.323, 1.757, 8.398], [10.048, 4.197, 10.895], [1.369, 5.688, 14.244], [0.935, 7.043, 10.183], [2.502, 4.258, 5.168], [5.231, 5.897, 5.39], [8.896, 7.909, 9.437], [1.79, 7.64, 11.4], [0.892, 1.212, 8.919], [1.892, 6.64, 8.96], [5.09, 6.896, 10.923], [5.795, 6.683, 13.579], [6.396, 6.218, 6.534], [3.979, 3.16, 17.4], [6.425, 4.864, 7.471], [9.197, 1.808, 7.56], [4.017, 3.321, 11.898], [5.918, 7.503, 7.39], [6.14, 3.351, 6.894], [2.119, 2.193, 6.845], [5.834, 2.175, 7.964], [2.829, 2.658, 9.68], [3.899, 4.96, 5.818], [3.825, 5.884, 11.102], [10.445, 3.09, 5.586], [4.702, 3.563, 6.145], [1.962, 6.347, 15.568], [9.587, 1.454, 16.151], [4.011, 0.408, 14.254], [2.834, 0.926, 11.827], [2.376, 5.021, 13.177], [3.681, 2.039, 10.947], [9.97, 9.474, 15.147], [0.176, 3.265, 12.023], [7.493, 2.953, 6.012], [0.467, 5.727, 19.087], [8.33, 7.337, 10.856], [10.432, 8.293, 9.776], [0.253, 5.638, 10.624], [9.209, 6.753, 8.378], [0.376, 6.528, 6.56], [5.028, 0.92, 8.628], [2.298, 9.179, 13.396], [9.854, 1.72, 9.043], [5.696, 10.062, 8.128], [9.309, 6.097, 6.93], [1.32, 4.409, 7.541], [1.094, 8.308, 12.714], [7.398, 10.13, 23.014], [3.849, 0.585, 19.134], [2.144, 2.395, 24.78], [5.648, 3.766, 23.304], [7.317, 3.367, 19.023], [7.311, 8.628, 19.306], [3.9, 6.35, 24.407], [2.117, 8.709, 21.204], [2.148, 3.765, 23.307], [5.546, 9.894, 19.526], [9.147, 9.016, 23.307], [5.642, 0.942, 20.93], [5.651, 5.204, 24.831], [7.31, 2.136, 20.697], [0.497, 7.248, 20.695], [7.396, 7.604, 22.823], [0.4, 6.351, 24.407], [0.395, 7.603, 22.823], [9.148, 7.646, 24.78], [5.598, 8.711, 21.208], [2.125, 9.949, 19.493], [5.65, 10.455, 24.83], [2.168, 4.666, 19.488], [0.284, 0.428, 19.416], [9.186, 3.497, 21.002], [7.38, 0.719, 19.059], [2.145, 7.645, 24.782], [3.838, 5.851, 19.143], [2.147, 9.015, 23.308], [7.4, 6.351, 24.406], [3.893, 7.603, 22.824], [9.009, 1.014, 21.03], [0.398, 1.102, 24.405], [0.398, 10.129, 23.017], [0.362, 1.975, 20.746], [5.717, 6.22, 20.815], [2.157, 0.937, 20.976], [3.082, 8.392, 16.484], [0.394, 2.353, 22.821], [5.856, 6.763, 17.789], [0.57, 3.127, 19.009], [9.253, 4.657, 19.318], [7.507, 7.23, 20.754], [9.148, 10.454, 24.83], [3.891, 2.353, 22.821], [5.805, 4.944, 19.21], [0.4, 4.88, 23.018], [2.149, 10.454, 24.831], [2.158, 3.45, 21.133], [5.645, 2.396, 24.776], [9.262, 4.024, 17.179], [3.914, 7.294, 20.746], [2.151, 5.203, 24.832], [3.898, 1.102, 24.405], [9.145, 2.396, 24.776], [3.898, 4.879, 23.017], [5.646, 7.646, 24.779], [9.148, 3.767, 23.305], [0.377, 4.481, 14.797], [7.399, 1.102, 24.403], [3.897, 10.129, 23.017], [1.729, 10.369, 17.379], [3.843, 3.206, 19.082], [5.647, 9.017, 23.306], [3.896, 2.013, 20.735], [7.394, 2.355, 22.82], [5.638, 3.531, 21.047], [8.997, 10.005, 19.564], [9.149, 5.205, 24.83], [2.174, 6.143, 20.975], [7.399, 4.882, 23.015], [2.557, 4.389, 17.394], [9.262, 6.165, 20.909], [7.368, 2.18, 16.947], [4.01, 6.419, 16.697], [5.631, 9.648, 17.484], [5.128, 4.353, 17.206], [7.638, 5.843, 19.14], [9.228, 8.696, 21.099], [3.844, 0.046, 16.441], [7.287, 3.574, 15.265], [5.168, 1.93, 17.194], [10.341, 1.008, 12.138], [2.938, 2.264, 16.446], [9.258, 9.244, 17.714], [0.558, 6.967, 13.578], [0.669, 8.415, 16.663], [7.547, 10.499, 15.801], [8.584, 4.683, 11.516], [8.685, 5.097, 15.015], [0.769, 2.836, 16.633], [9.009, 6.848, 16.194], [3.854, 8.616, 19.268], [0.878, 8.308, 19.0], [7.329, 8.298, 16.88], [7.372, 6.278, 13.14]]}, "structure_after_r2SCAN": {"cell_angstrom": [10.5, 10.5, 30.0], "elements": "Si O O Si Si O O O O Si O O O Si O Si O Si O O O O Si O Si Si Si Si O O Si O O O Si Si Si Si O O O O Si O O O Si O O O O O O O O Si O O O O O O O O O Si O Si O Si O Si O O O Hf O O Hf O Hf Hf Hf O O Hf Hf O Hf O O O Hf O Hf O O O O O Hf Hf O O Hf O Hf O O O O O O Hf Hf O O Hf O O O O O Hf O Hf O O O Hf O Hf O O O Hf Hf O O Hf O O O O O Th Th O O O O Th O O Th O O O Th O O Th Th O O O Th O", "tags": "011110101110101011011100011100110011010010000101001111111101111000100001212211212121211222211211112122212211112111122122121122222212211212112121111111111111111111111111", "positions_angstrom": [[6.169, 8.598, 8.549], [10.503, 9.368, 12.39], [9.191, 0.907, 10.228], [2.818, 0.396, 13.42], [3.847, 4.895, 12.391], [3.147, 6.063, 6.79], [9.994, 3.317, 9.484], [7.966, 6.501, 6.047], [6.325, 5.795, 10.735], [7.771, 5.945, 11.423], [4.998, 5.33, 13.502], [3.481, 0.656, 8.21], [6.194, 7.105, 15.086], [1.668, 5.991, 7.48], [5.492, 7.644, 12.416], [1.436, 3.488, 6.181], [1.54, 1.193, 13.988], [9.347, 0.48, 15.241], [7.749, 8.847, 8.741], [9.105, 1.159, 13.814], [4.99, 1.309, 10.233], [5.29, 8.068, 9.827], [9.06, 3.06, 6.527], [9.16, 4.525, 7.171], [2.323, 1.757, 8.398], [10.125, 4.216, 10.819], [1.523, 5.803, 14.272], [0.96, 7.095, 10.186], [2.502, 4.258, 5.168], [5.231, 5.897, 5.39], [8.909, 7.92, 9.43], [1.833, 7.724, 11.375], [0.892, 1.212, 8.919], [1.892, 6.64, 8.96], [5.175, 6.937, 10.958], [6.004, 6.624, 13.572], [6.396, 6.218, 6.534], [4.225, 3.306, 17.512], [6.425, 4.864, 7.471], [9.197, 1.808, 7.56], [4.096, 3.389, 11.857], [5.918, 7.503, 7.39], [6.14, 3.351, 6.894], [2.119, 2.193, 6.845], [5.834, 2.175, 7.964], [2.85, 2.675, 9.661], [3.899, 4.96, 5.818], [3.879, 5.981, 11.167], [10.445, 3.09, 5.586], [4.702, 3.563, 6.145], [2.228, 6.392, 15.575], [9.867, 1.674, 16.292], [4.148, 0.511, 14.29], [2.916, 1.0, 11.839], [2.468, 5.053, 13.206], [3.735, 2.099, 10.928], [10.313, 9.696, 15.286], [0.277, 3.334, 11.97], [7.493, 2.953, 6.012], [0.778, 5.921, 19.189], [8.368, 7.32, 10.845], [10.442, 8.327, 9.753], [0.282, 5.696, 10.653], [9.209, 6.753, 8.378], [0.376, 6.528, 6.56], [5.028, 0.92, 8.628], [2.448, 9.272, 13.356], [9.854, 1.72, 9.043], [5.696, 10.062, 8.128], [9.309, 6.097, 6.93], [1.32, 4.409, 7.541], [1.215, 8.41, 12.718], [7.705, 10.296, 23.124], [4.146, 0.764, 19.259], [2.451, 2.56, 24.89], [5.955, 3.931, 23.414], [7.591, 3.612, 19.129], [7.597, 8.84, 19.414], [4.207, 6.515, 24.517], [2.425, 8.882, 21.315], [2.455, 3.93, 23.417], [5.83, 10.08, 19.63], [9.454, 9.182, 23.417], [5.958, 1.111, 21.03], [5.958, 5.37, 24.94], [7.592, 2.354, 20.802], [0.808, 7.42, 20.808], [7.704, 7.77, 22.933], [0.707, 6.517, 24.517], [0.702, 7.769, 22.932], [9.455, 7.811, 24.89], [5.897, 8.888, 21.316], [2.422, 10.134, 19.615], [5.957, 10.62, 24.94], [2.484, 4.852, 19.606], [0.583, 0.621, 19.524], [9.475, 3.685, 21.118], [7.695, 0.95, 19.144], [2.452, 7.81, 24.892], [4.135, 6.053, 19.217], [2.454, 9.181, 23.418], [7.707, 6.516, 24.516], [4.2, 7.769, 22.934], [9.302, 1.204, 21.146], [0.705, 1.267, 24.515], [0.705, 10.294, 23.126], [0.662, 2.163, 20.849], [6.042, 6.408, 20.864], [2.451, 1.123, 21.091], [3.398, 8.509, 16.452], [0.701, 2.518, 22.93], [6.169, 6.877, 17.803], [0.837, 3.337, 19.12], [9.562, 4.858, 19.436], [7.83, 7.43, 20.86], [9.455, 10.62, 24.94], [4.198, 2.518, 22.931], [6.149, 5.244, 19.185], [0.707, 5.046, 23.127], [2.456, 10.619, 24.941], [2.455, 3.635, 21.25], [5.952, 2.561, 24.886], [9.516, 4.274, 17.286], [4.223, 7.47, 20.84], [2.458, 5.368, 24.942], [4.205, 1.267, 24.515], [9.452, 2.561, 24.886], [4.205, 5.045, 23.127], [5.953, 7.811, 24.888], [9.455, 3.932, 23.414], [0.471, 4.665, 14.84], [7.706, 1.268, 24.513], [4.204, 10.294, 23.127], [2.068, 10.428, 17.517], [4.075, 3.364, 19.183], [5.954, 9.182, 23.416], [4.206, 2.193, 20.845], [7.7, 2.521, 22.93], [5.92, 3.677, 21.193], [9.295, 10.216, 19.687], [9.456, 5.37, 24.94], [2.489, 6.316, 21.086], [7.706, 5.047, 23.124], [2.837, 4.576, 17.483], [9.573, 6.339, 21.035], [7.613, 2.33, 17.082], [4.268, 6.534, 16.693], [5.922, 9.851, 17.571], [5.372, 4.498, 17.288], [8.002, 6.118, 19.207], [9.528, 8.878, 21.206], [4.089, 0.197, 16.508], [7.514, 3.736, 15.412], [5.408, 2.084, 17.272], [10.485, 1.091, 12.144], [3.144, 2.402, 16.61], [9.549, 9.434, 17.837], [0.732, 7.093, 13.635], [0.926, 8.548, 16.797], [7.87, 10.681, 15.912], [8.593, 4.602, 11.286], [8.801, 5.345, 15.183], [1.006, 3.151, 16.716], [9.332, 7.11, 16.321], [4.159, 8.796, 19.37], [1.166, 8.487, 19.128], [7.636, 8.523, 17.008], [7.528, 6.145, 13.071]]}, "run_times": ["melt and quench of 2 cells with the learned potential PET-MAD, 64 runs (168 atoms): 2,776 to 5,001 s each on 4 vCPUs (AMD EPYC, Intel Xeon).", "r²SCAN relaxation, 127 runs (168 atoms): 162 to 802 s each on 16 vCPUs (AMD EPYC, Intel Xeon).", "HSE06 single point, 4 runs (168 atoms): 509 to 933 s each on 16 vCPUs (AMD EPYC, Intel Xeon)."]}